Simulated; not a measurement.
{"formula": "RbK2TlF6", "space_group": "P2_1/c", "property": "Bader charges", "method": {"name": "r²SCAN, with Bader's analysis of the density", "program": "our DFT code", "known_error": "In our tests on over 100 crystals, our DFT code's and VASP's mean charges of an element differed by 0.01 e in the median, and by about 0.3 e at most, in perchlorates, where our DFT code's match a calculation with all the electrons."}, "notes": ["A Bader charge is not an oxidation state: in a salt it's usually smaller, and in an alloy it also counts how the atoms share the space.", "Our own script averages the atoms' charges, and gives any maximum of the density on a bond between two like atoms of a non-metal or metalloid to those atoms.", "The values leave out spin–orbit coupling.", "The remaining notes are on the crystal's structure and ground state.", "The gap of a halide in r²SCAN is typically 25 to 35% too narrow, by our tests."], "values": {"mean_charges_e": {"Rb": 0.91, "K": 0.9, "Tl": 1.91, "F": -0.77}, "mean_basin_volumes_Å3": {"Rb": 26.3, "K": 20.4, "Tl": 15.2, "F": 17.9}}, "structure": {"cell": {"a": 6.337, "b": 6.763, "c": 10.819, "beta": 123.66}, "sites": [["Rb", "2a", 0, 0, 0], ["K", "4e", 0.2167, 0.0509, 0.7329], ["Tl", "2d", 0.5, 0, 0.5], ["F", "4e", 0.1758, 0.163, 0.4625], ["F", "4e", 0.2448, 0.7444, 0.4039], ["F", "4e", 0.4114, 0.0906, 0.2832]], "relaxed_in": "r²SCAN", "starting_structure": "a calculated one from the Alexandria database"}, "ground_state": {"method": "r²SCAN", "program": "our DFT code", "energy_above_hull_meV_per_atom": 16, "magnetic_order": "none"}, "run_times": {"this_property": ["Our DFT code, r²SCAN single point with Bader charges (20 atoms, 96 k-points): 14 s on 16 vCPUs (Intel Xeon)."]}}